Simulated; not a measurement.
{"formula": "PdCrF6", "space_group": "P-1", "property": "electric field gradients and quadrupole couplings", "method": {"name": "r²SCAN+U (U = 1 eV on Cr)", "program": "dft", "known_error": "In our tests on 74 crystals, none a known magnet or with a U, 83 quadrupole couplings lay typically 10% from the measured ones, but small ones can be far off, and in four salts with nearly degenerate d orbitals Fe's Mössbauer splittings were mostly 1.6 to 3 times too large."}, "notes": ["The gradients are for atoms at rest. Vzz is the tensor's principal value of largest size. A coupling is the size of eQVzz/h, for the isotope's tabulated quadrupole moment Q (Stone, IAEA, INDC(NDS)-0833, 2021). A site's number counts its element's sites in the structure's order.", "The gradients are those of the magnetic state, whose order, uneven filling of the orbitals or slight distortion can give a site a gradient or an asymmetry that the structure's symmetry forbids. Where it makes a site's atoms differ, the largest is given. An NQR line leaves out the hyperfine field of that order, which would split it.", "The remaining notes are on the crystal's structure and ground state.", "r²SCAN+U can choose the wrong magnetic order, or give one to a crystal that really has none."], "caution": "The crystal's structure or ground state is in some doubt; see the notes after the results.", "values": {"sites": {"Pd": {"Vzz_1e21_V_per_m2": null}, "Cr": {"Vzz_1e21_V_per_m2": -4.71, "asymmetry": 0.12, "Vzz_axis": "towards a neighbouring F", "isotope": "53Cr", "quadrupole_coupling_size_MHz": 17.1, "highest_NQR_line_MHz": 8.57}, "F1": {"Vzz_1e21_V_per_m2": 17.8, "asymmetry": 0.41}, "F2": {"Vzz_1e21_V_per_m2": 17.5, "asymmetry": 0.41}, "F3": {"Vzz_1e21_V_per_m2": 12.3, "asymmetry": 0.53}}}, "structure": {"cell": {"a": 4.885, "b": 4.906, "c": 5.301, "alpha": 63.32, "beta": 89.68, "gamma": 61.19}, "sites": [["Pd", "1a", 0, 0, 0], ["Cr", "1f", 0.5, 0, 0.5], ["F", "2i", 0.1105, 0.1503, 0.253], ["F", "2i", 0.2517, 0.1565, 0.7422], ["F", "2i", 0.4269, 0.4607, 0.2674]], "relaxed_in": "r²SCAN+U (U = 1 eV on Cr)", "starting_structure": "a calculated one, made by putting other elements into a structure from the Materials Project or the Crystallography Open Database and relaxing it with the learned potential PET-OMat"}, "ground_state": {"method": "r²SCAN+U", "program": "dft", "energy_above_hull_meV_per_atom": 42, "magnetic_order": "antiferromagnetic"}, "notes_on_the_results": {"notes": ["In 10²¹ V/m², Vzz comes out as −18.3 (asymmetry 0.02) at Pd. That isn't given as a value, since it's what is left of large parts that cancel, on which our codes have disagreed.", "By Löwdin's projections, Cr's d orbitals hold 4.02 electrons, and dxy + dx²−y² − (dxz + dyz)/2 − dz² is −0.07, with z along the axis of Vzz. These counts move charge from anions to cations, so they compare only between sites with like neighbours, and to about 0.03 electron. A positive imbalance makes Vzz more positive, but uneven p orbitals, which aren't counted, often outweigh it.", "The remaining notes are on the crystal's structure and ground state.", "The crystal has moments on Pd, which has no U, and in our tests on such compounds the gap in r²SCAN+U was typically a third of HSE06's."]}, "run_times": {"this_property": ["r²SCAN+U single point with electric field gradients (16 atoms, 240 k-points, spin-polarised): 28 s on 16 vCPUs (AMD EPYC).", "r²SCAN+U single point (16 atoms, 240 k-points, spin-polarised): 27 s on 16 vCPUs (AMD EPYC).", "Together these used 15 vCPU-minutes."]}}